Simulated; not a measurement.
{"step": "Al(CH3)(Cp)* → Al(CH3)* + (Cp)*", "abbreviations": {"Cp": "cyclopentadienyl, C5H5"}, "face": "Ni₂Al₃(10-11)", "about": "Part of a network of reactions for the thermal atomic layer deposition of Ni2Al3 on itself. The slab was cut from the crystal at rev-vdW-DF2's lattice (a = 4.023, c = 4.895 Å), and is 8.5 Å thick, with its lowest 56% of atoms held and Al outermost. In rev-vdW-DF2 it had the lowest surface energy of 27 endings of 9 low-index faces that aren't polar, each in its smallest cell, at chemical potentials midway between those of the film's equilibria with its two neighbouring solids. In rev-vdW-DF2's tests of this slab with Cl, CO and an adatom, a finer k-mesh than the energies' moved an energy of adsorption by up to 0.01 eV (0.9%), a wider cell (where the site was the same) by 0.01 eV (0.9%), and more held layers by 0.04 eV (2.9%), where the percentages are of those energies' mean size.", "method": "Plane-wave PAW DFT in our DFT code. rev-vdW-DF2 made the structures and vibrations, from starts that learned potentials proposed, and r²SCAN+rVV10, optB88-vdW and RPBE are single points on those structures. optB88-vdW is close kin to rev-vdW-DF2, so their agreement shows little, and RPBE has no dispersion, so it binds large fragments too weakly. A star marks what is adsorbed. Each fragment is alone in its cell on a clean face, where a film that grows is crowded and rough. Energies are electronic, with no zero-point energy unless they say so. The slab is Al60Ni30, with its lowest 50 atoms held, in a cell of 1.21 nm² by 25 Å, with a dipole correction. Its k-mesh is 2×2 shifted for structures and 3×3 for energies, which are extrapolated from a Gaussian smearing of 0.2 eV. Each energy had a search for lower electronic states. rev-vdW-DF2's also tested for a magnet, and the other methods have spin only where it found one. Wavenumbers are with the slab held still, so by the reduced mass the stretch of a bond to one of its atoms is too low, by up to about half where that atom is much the lighter. Reactants and products are each at their lowest found, and apart, from runs that aren't among those timed here. Atoms count as bonded within 1.22 times the sum of their covalent radii plus 0.1 Å, and hollows of different stacking aren't told apart.", "search": "The learned potential PET-MAD began 32 scans, and refined the lowest, which it also tried at 24 other places. Another learned potential climbed from 32 copies of the lowest tops. DFT tried 3 of the lowest paths, and a lower one may exist. Moves between sites and conformers are taken to be faster than the step. One calculator jumped between all these structures, which is the likely cause of any warning on its trajectory's energy.", "known_errors": ["Against 15 barriers of small molecules on Ru, Rh, Ir and NiAl, derived from measurements (three are those of functionals that match molecular beams, one of them RPBE), the mean absolute error was 0.41 eV (46% of the mean size) in rev-vdW-DF2, 0.50 (55%) in r²SCAN+rVV10, 0.35 (39%) in optB88-vdW and 0.16 (18%) in RPBE. On average rev-vdW-DF2 put the 7 from the gas 0.56 eV (77%) too low, the 5 splittings on the surface 0.29 eV (31%) too low and the 3 recombinations 0.28 eV (22%) too high. In rev-vdW-DF2, 29 differences between them of over 0.2 eV (0.87 on average) were 58% off, and 86% had the right sign. So rev-vdW-DF2 missed our pass mark (0.2 eV and 25%, with differences under 50% off and 85% right in sign). RPBE met it. Trends between faces are barely tested. No measured case had a halogen, a precursor or a large ligand, or was on Mo or a silicide.", "In all 26 whole reactions that were checked against tabulated enthalpies (of metal halides, carbonyls and RuO₄), all four methods put the way from the gaseous precursor to the film too far uphill, by a mean 1.6 to 1.9 eV a molecule (47% to 57% of the mean size). Their spread doesn't show this error, and how it's shared among the steps is unknown.", "A random 162 steps were searched again on PET-MAD alone, about three times as hard and from another seed. In rev-vdW-DF2 its top was over 0.1 eV lower (about 14% of a typical barrier) in 24, and that much higher in 11. Only 10 of the lower ones were converged saddles that lead to the products, and those were at most 0.5 eV lower.", "As a test of the program alone, VASP made r²SCAN+rVV10 single points on the same structures for 1099 steps of smaller fragments without spin. Its barriers differed from our DFT code's by a mean 0.004 eV (0.6% of their mean size), and by at most 0.03."], "outcome": "The top is a saddle that was converged on DFT's forces, with a negative curvature along its mode. DFT relaxations from its two sides gave the structures before and after it. Those could stop at 0.05 eV/Å, so either may be a shelf and no true minimum.", "top_above_the_reactants_eV": {"r²SCAN+rVV10": 0.35, "optB88-vdW": 0.17, "RPBE": 0.18}, "reaction_energy_eV": {"rev-vdW-DF2": -0.95, "r²SCAN+rVV10": -0.94, "optB88-vdW": -0.99, "RPBE": -1.14, "range": "0.20 eV, 20% of their mean size (0.05 eV without RPBE)", "signs": "agree"}, "rates": {"about": "By transition-state theory, at kT/h over the highest in free energy of the top and the two sides, with no tunnelling, diffusion or count of equivalent paths. Where two fragments meet, a constant is per site, and is to be multiplied by both coverages. The adsorbate's atoms vibrate harmonically on a rigid slab, with imaginary modes and those under 50 cm⁻¹ raised to that, which understates the entropy of what is loosely bound.", "°C": [200, 300, 400], "forward": {"rev-vdW-DF2_zero_point_change_to_the_top_eV": 0.0, "rev-vdW-DF2_prefactor_over_the_top_at_300_°C_per_s": "2.0e+13", "log10_rate_constant_per_s": {"rev-vdW-DF2": [11.2, 11.6, 11.8], "r²SCAN+rVV10": [9.5, 10.2, 10.7], "optB88-vdW": [11.5, 11.8, 12.1], "RPBE": [11.3, 11.7, 12.0], "range": [2.0, 1.6, 1.4], "range_without_RPBE": [2.0, 1.6, 1.4]}}, "backward": {"rev-vdW-DF2_zero_point_change_to_the_top_eV": -0.02, "rev-vdW-DF2_prefactor_over_the_top_at_300_°C_per_s": "4.0e+12", "log10_rate_constant_per_s": {"rev-vdW-DF2": [0.6, 2.7, 4.2], "r²SCAN+rVV10": [-0.9, 1.5, 3.2], "optB88-vdW": [0.5, 2.7, 4.2], "RPBE": [-1.2, 1.2, 2.9], "range": [1.8, 1.5, 1.3], "range_without_RPBE": [1.5, 1.2, 1.0]}}}, "in_rev-vdW-DF2": {"apart": {"Al(CH3)(Cp)*": "Al to 4 Al; C to 1 Al (×3)", "Al(CH3)*": "Al to 4 Al", "(Cp)*": "C to 1 Al (×3)"}, "along_the_path": {"before": {"eV_against_the_top_on_the_structures_mesh": -0.24, "parting_Al1–C6_Å": 2.07, "bonded": "Al to 4 Al; C to 1 Al (×3)"}, "top": {"eV_against_the_top_on_the_structures_mesh": 0.0, "parting_Al1–C6_Å": 3.07, "bonded": "Al to 2 Al; C to 1 Al (×4)"}, "after": {"eV_against_the_top_on_the_structures_mesh": -0.69, "parting_Al1–C6_Å": 4.64, "bonded": "Al to 4 Al; C to 1 Al (×3)"}}, "at_the_top": {"bonds_to_the_slab_Å": {"Al1–Al(s)": [2.5, 2.58], "C6–Al(s)": [2.13], "C8–Al(s)": [2.04], "C10–Al(s)": [2.09], "C14–Al(s)": [2.49]}, "own_bonds_Å": {"Al1–C2": 1.97, "C6–C8": 1.57, "C8–C10": 1.56, "C10–C12": 1.47, "C6–C14": 1.49, "C12–C14": 1.38}, "bader_charge_e": "not given, as its basins were doubtful", "work_function_eV": {"clean": 3.87, "with_it": 3.83}, "largest_move_of_a_slab_atom_Å": 0.42, "wavenumbers_cm-1": "26i 43 70 98 106 136 161 179 216 234 290 368 525 548 610 626 631 676 732 766 800 804 864 886 930 968 976 1004 1068 1142 1162 1204 1220 1308 1394 1395 1466 2887 2920 2934 2968 3009 3020 3056 3093", "structure_Å": "Al1 0.00 0.00 2.15; C2 0.31 0.18 4.08; H3 -0.64 0.20 4.65; H4 0.89 -0.69 4.44; H5 0.88 1.09 4.32; C6 -1.41 2.72 2.09; H7 -1.57 1.94 2.86; C8 0.04 3.32 2.06; H9 0.62 3.00 2.95; C10 -0.16 4.87 2.08; H11 0.53 5.43 2.73; C12 -1.58 5.07 2.40; H13 -2.02 6.04 2.65; C14 -2.30 3.90 2.37; H15 -3.35 3.80 2.65; Al(s) 1.40 0.08 -0.03; Al(s) -1.34 -0.74 0.17; Al(s) -1.89 2.03 0.14; Al(s) 0.80 2.78 0.24; Al(s) 0.10 5.61 0.15; Al(s) -2.73 4.67 0.04"}}, "run_times": ["a search for a fragment's poses with the learned potential PET-MAD (105 atoms): 1,024 s on 16 vCPUs (AMD EPYC).", "a search for a step's saddles with the learned potential PET-MAD (105 atoms): 1,246 s on 16 vCPUs (Intel Xeon).", "rev-vdW-DF2 search for a saddle and its ends in our DFT code, with the learned potential PET-MAD choosing the steps, 2 runs (105 atoms): 351 to 1,404 s each on 16 vCPUs (Intel Xeon).", "rev-vdW-DF2 relaxation of a slab in our DFT code (90 atoms): 31 s on 16 vCPUs (AMD EPYC).", "rev-vdW-DF2 single point on a slab in our DFT code, with a search for lower electronic states, 3 runs (90 to 105 atoms): 43 to 650 s each on 16 vCPUs (Intel Xeon).", "r²SCAN+rVV10 single point on a slab in our DFT code, with a search for lower electronic states, 2 runs (90 to 105 atoms): 98 to 135 s each on 16 vCPUs (AMD EPYC).", "optB88-vdW single point on a slab in our DFT code, with a search for lower electronic states, 2 runs (90 to 105 atoms): 32 to 62 s each on 16 vCPUs (AMD EPYC).", "RPBE single point on a slab in our DFT code, with a search for lower electronic states, 2 runs (90 to 105 atoms): 42 to 88 s each on 16 vCPUs (AMD EPYC, Intel Xeon).", "searches for saddles and their ends with a learned potential, and not DFT (105 atoms): 38 s on one shared H100.", "rev-vdW-DF2 force constants of an adsorbate by finite differences in our DFT code, 3 runs (105 atoms): 675 to 1,406 s each on 16 vCPUs (Intel Xeon)."]}